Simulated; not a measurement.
{"formula": "Rh4PtGa5", "space_group": "P4/mmm", "property": "electric field gradients and quadrupole couplings", "method": {"name": "r²SCAN", "program": "dft", "known_error": "These runs use's own PAW data, which differ from the ground state's."}, "notes": ["The gradients are for atoms at rest. Vzz is the tensor's principal value of largest size. A coupling is the size of eQVzz/h, for the isotope's tabulated quadrupole moment Q (Stone, IAEA, INDC(NDS)-0833, 2021). A site's number counts its element's sites in the structure's order.", "Spin–orbit coupling is left out, which can move the gradients at and beside Pt. In our tests it moved some heavy elements' by next to nothing, and Bi's in Bi₂Se₃ by over half.", "We haven't compared a gradient at Pt with measurement, so the known error doesn't cover it."], "structure": {"cell": {"a": 2.936, "c": 16.027}, "sites": [["Rh", "2g", 0, 0, 0.2086], ["Rh", "2g", 0, 0, 0.4038], ["Pt", "1a", 0, 0, 0], ["Ga", "1d", 0.5, 0.5, 0.5], ["Ga", "2h", 0.5, 0.5, 0.1095], ["Ga", "2h", 0.5, 0.5, 0.3059]], "relaxed_in": "r²SCAN", "starting_structure": "a calculated one from the Alexandria database"}, "values": {"sites": {"Rh1": {"Vzz_1e21_V_per_m2": 2.98, "asymmetry": 0.0}, "Rh2": {"Vzz_1e21_V_per_m2": 3.02, "asymmetry": 0.0}, "Pt": {"Vzz_1e21_V_per_m2": 4.29, "asymmetry": 0.0, "Vzz_axis": "along c"}, "Ga1": {"Vzz_1e21_V_per_m2": -0.73, "asymmetry": 0.0, "isotope": "69Ga", "quadrupole_coupling_size_MHz": 3.04, "highest_NQR_line_MHz": 1.52}, "Ga2": {"Vzz_1e21_V_per_m2": -2.21, "asymmetry": 0.0, "isotope": "69Ga", "quadrupole_coupling_size_MHz": 9.15, "highest_NQR_line_MHz": 4.57}, "Ga3": {"Vzz_1e21_V_per_m2": -0.98, "asymmetry": 0.0, "isotope": "69Ga", "quadrupole_coupling_size_MHz": 4.03, "highest_NQR_line_MHz": 2.02}}}, "ground_state": {"method": "r²SCAN", "program": "dft", "energy_above_hull_meV_per_atom": 50, "magnetic_order": "none"}, "notes_on_the_results": {"notes": ["By Löwdin's projections in the DFT code, Pt's d orbitals hold 9.04 electrons, and dxy + dx²−y² − (dxz + dyz)/2 − dz² is −0.06, with z along the axis of Vzz. These counts move charge from anions to cations, so they compare only between sites with like neighbours, and to about 0.03 electron. A positive imbalance makes Vzz more positive, but uneven p orbitals, which aren't counted, often outweigh it.", "The gradient at Pt is what is left of large parts that cancel.", "At Rh1, Rh2, Ga1, Ga2 and Ga3, a coarser mesh of k-points may change the gradient by up to a quarter, or by 0.04 × 10²¹ V/m² where it is small."]}, "run_times": {"this_property": ["r²SCAN single point with electric field gradients (10 atoms, 2,904 k-points): 82 s on 4 vCPUs (Intel Xeon).", "r²SCAN single point with electric field gradients on a coarser k-mesh as a check (10 atoms, 1,350 k-points): 55 s on 4 vCPUs (Intel Xeon).", "r²SCAN single point (10 atoms, 676 k-points): 32 s on 4 vCPUs (Intel Xeon).", "Together these used 11 vCPU-minutes."]}}